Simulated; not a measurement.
{"material": "amorphous Al₀.₇Ca₀.₃O₁.₃₅ on 3C-SiC", "family": "amorphous insulators on silicon, germanium and other cubic channels", "design": {"channel": "3C-SiC", "host": "Al", "guest": "Ca", "share": 0.3, "nitrogen": 0}, "what": "one periodic stack of amorphous Al₀.₇Ca₀.₃O₁.₃₅ and 3C-SiC(001), with two interfaces", "formula": "Al28Ca12C60O74Si70", "method": "A stack is periodic, with two abrupt interfaces on 3C-SiC(001), and has no native oxide, interlayer, hydrogen or fixed charge. Both of the channel's faces end in Si. The insulator has just enough extra anions to take the electrons of the faces' cut bonds. The insulator was melted and quenched between the faces by the learned potential PET-MAD, with every mass set to 25 u, under restraints that keep the channel whole, its back bonds free of anions, the anions apart and the film unpolarised. Then r²SCAN relaxed it for up to about eight steps at one k-point, with the channel's inner planes held, and lined up the two sides by the potentials at their atoms. The insulator's edges are medians over 6 cells of the glass alone, which PET-MAD quenched and r²SCAN relaxed. They are from PBE0 with 1/ε∞ of exact exchange, in one snapshot of PET-MAD's zero-point and 300 K vibrations. The channel's edges are HSE06's at r²SCAN's lattice, with the valence edge raised as spin–orbit coupling raises r²SCAN's. The code is our DFT code, but for the channel's lattice and spin–orbit shift and the glass's ε∞, which are VASP's.", "check_against_measurements": {"summary": "This method failed its check, against internal photoemission from one group on 12 channels and photoemission from seven groups on silicon. Between channels, a change in the insulator's conduction edge over the channel's valence edge was 0.68 eV off (root mean square), where 0.5 was allowed and predicting no change gives 0.70. A change of insulator was 0.69 eV off for electrons, against 0.64, and 0.87 for holes, against 0.92. Without silica, both were about twice as far off as predicting no change. Against internal photoemission, the conduction edges of insulators other than silica lay 0.5 eV too low on silicon, on average, and 0.5 eV too high on germanium. Barriers for holes were 0.7 eV too high on average, and Al₂O₃'s and HfO₂'s on silicon 0.9 to 2.3 eV too high. Nine of the alloy channels weren't compared, SiGe among them. The channel's gap, which the barrier for electrons subtracts, is unchecked, as are the density, the permittivity and the bonds.", "properties": {}}, "caveats": ["The potential feels no long-range field, and it sets where the ions near the interface end up, and so the interface's dipole. Melting eight pairs again in r²SCAN moved their mean barriers by up to 0.7 eV, and the standard errors leave that out.", "A stack has a gap if r²SCAN gives it over 0.3 eV at its one k-point. The others are averaged in, and the mean is unsound if they are the majority.", "By our own rule, a cell is partly crystallised if its cations' strongest Bragg peak is over half a perfect crystal's. Glassy ones have 0.15 to 0.4 of it, and some lie between.", "The hybrid's gaps of these glasses can miss those of real films by about 2 eV either way. Silica's is 9.9 eV against a measured 8.9 (Afanas'ev and Stesmans, 2000)."], "this_stack": {"electron_barrier_ev": 2.658, "hole_barrier_ev": 1.994, "r2scan_gap_at_one_k_point_ev": 2.492}, "mean_of_all_stacks": {"electron_barrier_ev": 2.824, "hole_barrier_ev": 1.827, "percent_with_a_gap": 100.0}, "partly_crystallised": false, "strongest_bragg_peak_of_the_cations": 0.285, "mean_atom_of_the_channel_faces": {"bonds_to_insulator_anions": 2.0, "bonds_to_insulator_cations": 0.0, "bonds_along_the_face": 0.0, "share_with_under_four_bonds": 0.0}, "largest_force_left_ev_angstrom": 0.05, "quench_ps": 14.4, "structure_from_learned_potential": {"lattice_angstrom": [[8.708, 4.354, 0.0], [-4.354, 8.708, 0.0], [0.0, 0.0, 31.484]], "sites_fractional": [["Si", 0.0346, 0.007, 0.4182], ["Si", 0.3167, 0.1063, 0.4094], ["Si", 0.1891, 0.3996, 0.4093], ["Si", 0.4782, 0.4921, 0.4092], ["Si", 0.3957, 0.7996, 0.4063], ["Si", 0.6719, 0.8909, 0.4194], ["Si", 0.6049, 0.2023, 0.4123], ["Si", 0.8991, 0.2993, 0.4134], ["Si", 0.7597, 0.5909, 0.419], ["Si", 0.1186, 0.7115, 0.4186], ["C", 0.2508, 0.2527, 0.3774], ["C", 0.3521, 0.9537, 0.376], ["C", 0.444, 0.6457, 0.3764], ["C", 0.5465, 0.347, 0.378], ["C", 0.6525, 0.046, 0.3821], ["C", 0.7423, 0.748, 0.3838], ["C", 0.8431, 0.4538, 0.3828], ["C", 0.9549, 0.1471, 0.3822], ["C", 0.0569, 0.8522, 0.3819], ["C", 0.1442, 0.5567, 0.381], ["Si", 0.0991, 0.1989, 0.3448], ["Si", 0.1989, 0.9007, 0.3443], ["Si", 0.2935, 0.5992, 0.3438], ["Si", 0.3994, 0.2995, 0.3434], ["Si", 0.5047, 0.0009, 0.3443], ["Si", 0.5996, 0.699, 0.3448], ["Si", 0.6988, 0.4003, 0.3452], ["Si", 0.8033, 0.0962, 0.347], ["Si", 0.8997, 0.8002, 0.3484], ["Si", 0.994, 0.504, 0.3466], ["C", 0.15, 0.05, 0.3112], ["C", 0.45, 0.15, 0.3112], ["C", 0.35, 0.45, 0.3112], ["C", 0.65, 0.55, 0.3112], ["C", 0.55, 0.85, 0.3112], ["C", 0.85, 0.95, 0.3112], ["C", 0.75, 0.25, 0.3112], ["C", 0.05, 0.35, 0.3112], ["C", 0.95, 0.65, 0.3112], ["C", 0.25, 0.75, 0.3112], ["Si", 0.0, 0.0, 0.2766], ["Si", 0.3, 0.1, 0.2766], ["Si", 0.2, 0.4, 0.2766], ["Si", 0.5, 0.5, 0.2766], ["Si", 0.4, 0.8, 0.2766], ["Si", 0.7, 0.9, 0.2766], ["Si", 0.6, 0.2, 0.2766], ["Si", 0.9, 0.3, 0.2766], ["Si", 0.8, 0.6, 0.2766], ["Si", 0.1, 0.7, 0.2766], ["C", 0.25, 0.25, 0.242], ["C", 0.35, 0.95, 0.242], ["C", 0.45, 0.65, 0.242], ["C", 0.55, 0.35, 0.242], ["C", 0.65, 0.05, 0.242], ["C", 0.75, 0.75, 0.242], ["C", 0.85, 0.45, 0.242], ["C", 0.95, 0.15, 0.242], ["C", 0.05, 0.85, 0.242], ["C", 0.15, 0.55, 0.242], ["Si", 0.1, 0.2, 0.2074], ["Si", 0.2, 0.9, 0.2074], ["Si", 0.3, 0.6, 0.2074], ["Si", 0.4, 0.3, 0.2074], ["Si", 0.5, 1.0, 0.2074], ["Si", 0.6, 0.7, 0.2074], ["Si", 0.7, 0.4, 0.2074], ["Si", 0.8, 0.1, 0.2074], ["Si", 0.9, 0.8, 0.2074], ["Si", 1.0, 0.5, 0.2074], ["C", 0.15, 0.05, 0.1729], ["C", 0.45, 0.15, 0.1729], ["C", 0.35, 0.45, 0.1729], ["C", 0.65, 0.55, 0.1729], ["C", 0.55, 0.85, 0.1729], ["C", 0.85, 0.95, 0.1729], ["C", 0.75, 0.25, 0.1729], ["C", 0.05, 0.35, 0.1729], ["C", 0.95, 0.65, 0.1729], ["C", 0.25, 0.75, 0.1729], ["Si", 0.0, 0.0, 0.1383], ["Si", 0.3, 0.1, 0.1383], ["Si", 0.2, 0.4, 0.1383], ["Si", 0.5, 0.5, 0.1383], ["Si", 0.4, 0.8, 0.1383], ["Si", 0.7, 0.9, 0.1383], ["Si", 0.6, 0.2, 0.1383], ["Si", 0.9, 0.3, 0.1383], ["Si", 0.8, 0.6, 0.1383], ["Si", 0.1, 0.7, 0.1383], ["C", 0.25, 0.25, 0.1037], ["C", 0.35, 0.95, 0.1037], ["C", 0.45, 0.65, 0.1037], ["C", 0.55, 0.35, 0.1037], ["C", 0.65, 0.05, 0.1037], ["C", 0.75, 0.75, 0.1037], ["C", 0.85, 0.45, 0.1037], ["C", 0.95, 0.15, 0.1037], ["C", 0.05, 0.85, 0.1037], ["C", 0.15, 0.55, 0.1037], ["Si", 0.0985, 0.2037, 0.0695], ["Si", 0.1978, 0.9046, 0.0696], ["Si", 0.3035, 0.6045, 0.067], ["Si", 0.4016, 0.3045, 0.0686], ["Si", 0.4988, 0.9994, 0.0693], ["Si", 0.596, 0.6966, 0.0668], ["Si", 0.7, 0.3981, 0.0684], ["Si", 0.8014, 0.0979, 0.0694], ["Si", 0.9002, 0.7993, 0.069], ["Si", 0.9999, 0.5017, 0.069], ["C", 0.1475, 0.0564, 0.0347], ["C", 0.4505, 0.1518, 0.0358], ["C", 0.3572, 0.4551, 0.0302], ["C", 0.6492, 0.5441, 0.031], ["C", 0.5438, 0.8494, 0.0317], ["C", 0.85, 0.9482, 0.0341], ["C", 0.753, 0.2454, 0.0345], ["C", 0.0504, 0.3533, 0.0341], ["C", 0.9506, 0.6509, 0.0336], ["C", 0.2471, 0.7597, 0.0342], ["Si", 0.9999, 0.0023, 0.0003], ["Si", 0.2948, 0.122, 0.0021], ["Si", 0.1985, 0.4098, 1.0], ["Si", 0.5176, 0.4705, 0.9906], ["Si", 0.3793, 0.8365, 0.9974], ["Si", 0.7011, 0.8929, 0.0003], ["Si", 0.6056, 0.1818, 0.0018], ["Si", 0.9013, 0.2993, 0.0002], ["Si", 0.8028, 0.5967, 0.9996], ["Si", 0.1004, 0.7057, 0.9998], ["O", 0.8916, 0.4162, 0.8175], ["Al", 0.6447, 0.1689, 0.7545], ["Al", 0.5058, 0.7011, 0.6046], ["O", 0.1384, 0.8723, 0.6561], ["Ca", 0.793, 0.1364, 0.6457], ["O", 0.5181, 0.846, 0.4363], ["Al", 0.4592, 0.6819, 0.9162], ["O", 0.8589, 0.0899, 0.5448], ["O", 0.1849, 0.065, 0.4376], ["O", 0.7391, 0.0804, 0.7152], ["O", 0.6381, 0.9072, 0.8314], ["O", 0.9377, 0.938, 0.6143], ["O", 0.6536, 0.0391, 0.9751], ["Al", 0.5622, 0.4559, 0.7108], ["Ca", 0.7282, 0.4931, 0.5221], ["O", 0.9739, 0.6304, 0.6274], ["O", 0.4559, 0.1582, 0.4364], ["O", 0.1969, 0.6415, 0.8045], ["Al", 0.283, 0.5233, 0.8381], ["O", 0.2464, 0.263, 0.9751], ["O", 0.3846, 0.119, 0.5315], ["Ca", 0.2736, 0.7662, 0.5205], ["O", 0.9033, 0.3346, 0.6784], ["Al", 0.8478, 0.5938, 0.8157], ["O", 0.5602, 0.3139, 0.9737], ["O", 0.3348, 0.4434, 0.4359], ["O", 0.5854, 0.7896, 0.6454], ["O", 0.8476, 0.8213, 0.689], ["O", 0.6357, 0.8357, 0.7364], ["Al", 0.6776, 0.7412, 0.6899], ["O", 0.1138, 0.8687, 0.8267], ["O", 0.3433, 0.662, 0.872], ["Al", 0.0476, 0.3273, 0.8065], ["O", 0.4565, 0.8252, 0.5674], ["O", 0.0033, 0.1926, 0.6143], ["O", 0.9507, 0.1508, 0.9756], ["O", 0.2729, 0.7544, 0.4376], ["Ca", 0.6486, 0.3726, 0.8282], ["O", 0.6014, 0.5722, 0.5777], ["Al", 0.2229, 0.0868, 0.5549], ["O", 0.3744, 0.5761, 0.6188], ["O", 0.8902, 0.3987, 0.564], ["Al", 0.0728, 0.2891, 0.6952], ["O", 0.9407, 0.6398, 0.7701], ["O", 0.8599, 0.8053, 0.5347], ["O", 0.0501, 0.3498, 0.4369], ["O", 0.1474, 0.8008, 0.7366], ["O", 0.0494, 0.8545, 0.9754], ["O", 0.0476, 0.7028, 0.4638], ["Al", 0.1971, 0.9359, 0.7053], ["O", 0.3704, 0.3311, 0.5937], ["Ca", 0.3002, 0.3271, 0.5021], ["Ca", 0.6506, 0.952, 0.5385], ["Al", 0.3622, 0.4079, 0.6448], ["O", 0.6346, 0.3452, 0.7477], ["Ca", 0.4434, 0.9816, 0.6366], ["O", 0.0771, 0.3573, 0.7491], ["O", 0.5283, 0.3584, 0.5316], ["O", 0.5211, 0.54, 0.9436], ["O", 0.6987, 0.564, 0.692], ["O", 0.3438, 0.9891, 0.9747], ["O", 0.8481, 0.6866, 0.8615], ["O", 0.1252, 0.234, 0.5381], ["Al", 0.2836, 0.7955, 0.8335], ["O", 0.9185, 0.9189, 0.777], ["O", 0.3754, 0.9438, 0.7074], ["O", 0.9646, 0.9565, 0.4598], ["Al", 0.8023, 0.9236, 0.7353], ["Al", 0.0961, 0.0481, 0.6347], ["O", 0.1286, 0.9364, 0.5428], ["Ca", 0.8498, 0.4474, 0.7391], ["Al", 0.054, 0.771, 0.7823], ["Al", 0.9529, 0.9391, 0.5575], ["O", 0.8146, 0.6283, 0.4653], ["O", 0.7314, 0.8973, 0.4664], ["Al", 0.9884, 0.998, 0.8245], ["O", 0.3631, 0.7479, 0.9559], ["O", 0.8562, 0.9863, 0.8643], ["Al", 0.9579, 0.2312, 0.5611], ["O", 0.0711, 0.1503, 0.8147], ["O", 0.4464, 0.5718, 0.733], ["Ca", 0.2114, 0.5675, 0.7335], ["O", 0.7531, 0.7469, 0.9751], ["O", 0.4928, 0.0859, 0.7719], ["O", 0.4197, 0.785, 0.7908], ["O", 0.7496, 0.2535, 0.4377], ["Al", 0.438, 0.484, 0.5666], ["O", 0.147, 0.5561, 0.9754], ["O", 0.1126, 0.1047, 0.6912], ["Al", 0.4872, 0.2171, 0.5669], ["Al", 0.8904, 0.7982, 0.4799], ["Ca", 0.1136, 0.4785, 0.5948], ["Al", 0.476, 0.9142, 0.7537], ["Al", 0.9754, 0.7937, 0.648], ["O", 0.3442, 0.9518, 0.8569], ["Al", 0.7121, 0.0705, 0.8402], ["O", 0.2941, 0.5383, 0.5359], ["O", 0.2546, 0.0717, 0.6092], ["O", 0.5969, 0.115, 0.5967], ["Ca", 0.7979, 0.4858, 0.6292], ["O", 0.8523, 0.4475, 0.9753], ["O", 0.1998, 0.3981, 0.6687], ["Al", 0.7478, 0.8241, 0.87], ["O", 0.4414, 0.4776, 0.8163], ["O", 0.1924, 0.3719, 0.8377], ["O", 0.5847, 0.8129, 0.9012], ["O", 0.5108, 0.3577, 0.6686], ["Al", 0.5113, 0.9565, 0.872], ["O", 0.5683, 0.1323, 0.8685], ["O", 0.6084, 0.5324, 0.4384], ["Al", 0.5049, 0.6191, 0.7852], ["O", 0.6781, 0.5861, 0.7962], ["O", 0.7529, 0.1754, 0.7995], ["Ca", 0.3145, 0.1627, 0.8265]]}, "structure_after_r2scan": {"lattice_angstrom": [[8.708, 4.354, 0.0], [-4.354, 8.708, 0.0], [0.0, 0.0, 31.484]], "sites_fractional": [["Si", 0.037, 0.0041, 0.4197], ["Si", 0.3167, 0.1059, 0.41], ["Si", 0.1897, 0.3988, 0.411], ["Si", 0.4786, 0.4924, 0.4097], ["Si", 0.3972, 0.7998, 0.408], ["Si", 0.6747, 0.8883, 0.4208], ["Si", 0.6055, 0.2023, 0.4131], ["Si", 0.8998, 0.2984, 0.4138], ["Si", 0.7604, 0.5883, 0.4204], ["Si", 0.1216, 0.708, 0.418], ["C", 0.2514, 0.2526, 0.3781], ["C", 0.3532, 0.9531, 0.3769], ["C", 0.4443, 0.6466, 0.3771], ["C", 0.5466, 0.3465, 0.3784], ["C", 0.6529, 0.0451, 0.3832], ["C", 0.7435, 0.7465, 0.3846], ["C", 0.8434, 0.4526, 0.3832], ["C", 0.9553, 0.1452, 0.3831], ["C", 0.0587, 0.8515, 0.3822], ["C", 0.1469, 0.5544, 0.3809], ["Si", 0.0994, 0.1986, 0.3455], ["Si", 0.1999, 0.9008, 0.3446], ["Si", 0.2948, 0.5993, 0.3441], ["Si", 0.3993, 0.2995, 0.3438], ["Si", 0.505, 0.0004, 0.3449], ["Si", 0.6001, 0.6989, 0.3454], ["Si", 0.699, 0.4003, 0.3456], ["Si", 0.8036, 0.0958, 0.3476], ["Si", 0.9006, 0.7997, 0.3488], ["Si", 0.995, 0.5034, 0.347], ["C", 0.15, 0.05, 0.3112], ["C", 0.45, 0.15, 0.3112], ["C", 0.35, 0.45, 0.3112], ["C", 0.65, 0.55, 0.3112], ["C", 0.55, 0.85, 0.3112], ["C", 0.85, 0.95, 0.3112], ["C", 0.75, 0.25, 0.3112], ["C", 0.05, 0.35, 0.3112], ["C", 0.95, 0.65, 0.3112], ["C", 0.25, 0.75, 0.3112], ["Si", 0.0, 0.0, 0.2766], ["Si", 0.3, 0.1, 0.2766], ["Si", 0.2, 0.4, 0.2766], ["Si", 0.5, 0.5, 0.2766], ["Si", 0.4, 0.8, 0.2766], ["Si", 0.7, 0.9, 0.2766], ["Si", 0.6, 0.2, 0.2766], ["Si", 0.9, 0.3, 0.2766], ["Si", 0.8, 0.6, 0.2766], ["Si", 0.1, 0.7, 0.2766], ["C", 0.25, 0.25, 0.242], ["C", 0.35, 0.95, 0.242], ["C", 0.45, 0.65, 0.242], ["C", 0.55, 0.35, 0.242], ["C", 0.65, 0.05, 0.242], ["C", 0.75, 0.75, 0.242], ["C", 0.85, 0.45, 0.242], ["C", 0.95, 0.15, 0.242], ["C", 0.05, 0.85, 0.242], ["C", 0.15, 0.55, 0.242], ["Si", 0.1, 0.2, 0.2074], ["Si", 0.2, 0.9, 0.2074], ["Si", 0.3, 0.6, 0.2074], ["Si", 0.4, 0.3, 0.2074], ["Si", 0.5, 1.0, 0.2074], ["Si", 0.6, 0.7, 0.2074], ["Si", 0.7, 0.4, 0.2074], ["Si", 0.8, 0.1, 0.2074], ["Si", 0.9, 0.8, 0.2074], ["Si", 1.0, 0.5, 0.2074], ["C", 0.15, 0.05, 0.1729], ["C", 0.45, 0.15, 0.1729], ["C", 0.35, 0.45, 0.1729], ["C", 0.65, 0.55, 0.1729], ["C", 0.55, 0.85, 0.1729], ["C", 0.85, 0.95, 0.1729], ["C", 0.75, 0.25, 0.1729], ["C", 0.05, 0.35, 0.1729], ["C", 0.95, 0.65, 0.1729], ["C", 0.25, 0.75, 0.1729], ["Si", 0.0, 0.0, 0.1383], ["Si", 0.3, 0.1, 0.1383], ["Si", 0.2, 0.4, 0.1383], ["Si", 0.5, 0.5, 0.1383], ["Si", 0.4, 0.8, 0.1383], ["Si", 0.7, 0.9, 0.1383], ["Si", 0.6, 0.2, 0.1383], ["Si", 0.9, 0.3, 0.1383], ["Si", 0.8, 0.6, 0.1383], ["Si", 0.1, 0.7, 0.1383], ["C", 0.25, 0.25, 0.1037], ["C", 0.35, 0.95, 0.1037], ["C", 0.45, 0.65, 0.1037], ["C", 0.55, 0.35, 0.1037], ["C", 0.65, 0.05, 0.1037], ["C", 0.75, 0.75, 0.1037], ["C", 0.85, 0.45, 0.1037], ["C", 0.95, 0.15, 0.1037], ["C", 0.05, 0.85, 0.1037], ["C", 0.15, 0.55, 0.1037], ["Si", 0.0985, 0.203, 0.0696], ["Si", 0.1987, 0.9034, 0.0693], ["Si", 0.3041, 0.6038, 0.067], ["Si", 0.402, 0.3037, 0.0688], ["Si", 0.4987, 0.9986, 0.0695], ["Si", 0.5966, 0.6966, 0.0673], ["Si", 0.7005, 0.3975, 0.0689], ["Si", 0.8016, 0.0975, 0.0697], ["Si", 0.9005, 0.7989, 0.0691], ["Si", 0.0002, 0.5012, 0.0691], ["C", 0.1473, 0.0555, 0.0356], ["C", 0.4503, 0.1506, 0.0368], ["C", 0.3583, 0.4543, 0.0311], ["C", 0.6501, 0.5434, 0.0329], ["C", 0.5445, 0.8489, 0.0329], ["C", 0.8503, 0.9481, 0.035], ["C", 0.7528, 0.2449, 0.0354], ["C", 0.0507, 0.3527, 0.0348], ["C", 0.9512, 0.6501, 0.0344], ["C", 0.2496, 0.7581, 0.0339], ["Si", 0.9998, 0.0018, 0.0014], ["Si", 0.2949, 0.12, 0.0034], ["Si", 0.1998, 0.4086, 0.0011], ["Si", 0.5205, 0.4697, 0.9933], ["Si", 0.384, 0.8341, 0.9974], ["Si", 0.7011, 0.8926, 0.0018], ["Si", 0.6052, 0.1808, 0.0032], ["Si", 0.901, 0.2985, 0.0015], ["Si", 0.8022, 0.5955, 0.0011], ["Si", 0.1005, 0.7047, 0.0007], ["O", 0.9361, 0.3909, 0.8192], ["Al", 0.6975, 0.1433, 0.7533], ["Al", 0.5549, 0.6743, 0.6063], ["O", 0.1892, 0.8483, 0.6557], ["Ca", 0.8409, 0.1128, 0.6441], ["O", 0.5202, 0.8456, 0.4383], ["Al", 0.4874, 0.6787, 0.9169], ["O", 0.9039, 0.0744, 0.5475], ["O", 0.1862, 0.0662, 0.4388], ["O", 0.7905, 0.0548, 0.7139], ["O", 0.6859, 0.8829, 0.8306], ["O", 0.9861, 0.915, 0.6145], ["O", 0.6532, 0.0384, 0.9773], ["Al", 0.6099, 0.4287, 0.7117], ["Ca", 0.7737, 0.4659, 0.5233], ["O", 0.0284, 0.6056, 0.6279], ["O", 0.4559, 0.1603, 0.4379], ["O", 0.2455, 0.6181, 0.8031], ["Al", 0.3256, 0.5018, 0.8384], ["O", 0.2469, 0.2614, 0.9772], ["O", 0.434, 0.0909, 0.5323], ["Ca", 0.3261, 0.7455, 0.5237], ["O", 0.9505, 0.3098, 0.6796], ["Al", 0.8915, 0.5683, 0.8179], ["O", 0.5587, 0.3128, 0.9759], ["O", 0.3367, 0.4424, 0.4373], ["O", 0.6336, 0.7637, 0.647], ["O", 0.8989, 0.7918, 0.6891], ["O", 0.6872, 0.8105, 0.7367], ["Al", 0.7281, 0.7138, 0.6905], ["O", 0.1574, 0.8419, 0.8269], ["O", 0.3795, 0.6448, 0.8723], ["Al", 0.0917, 0.3026, 0.8074], ["O", 0.5007, 0.8001, 0.5705], ["O", 0.0555, 0.1714, 0.6149], ["O", 0.9501, 0.1501, 0.9773], ["O", 0.2735, 0.7529, 0.4389], ["Ca", 0.693, 0.3435, 0.8266], ["O", 0.6502, 0.5452, 0.5796], ["Al", 0.2699, 0.0627, 0.5545], ["O", 0.425, 0.5486, 0.6211], ["O", 0.9416, 0.3786, 0.5652], ["Al", 0.1195, 0.2629, 0.6957], ["O", 0.9842, 0.6154, 0.7726], ["O", 0.8868, 0.7946, 0.5352], ["O", 0.0484, 0.3498, 0.4378], ["O", 0.1935, 0.7755, 0.7362], ["O", 0.0492, 0.8539, 0.9773], ["O", 0.0449, 0.6862, 0.4614], ["Al", 0.245, 0.9106, 0.7051], ["O", 0.4164, 0.3061, 0.5951], ["Ca", 0.3527, 0.3045, 0.5008], ["Ca", 0.6857, 0.9363, 0.54], ["Al", 0.4093, 0.3801, 0.6465], ["O", 0.6839, 0.3207, 0.7493], ["Ca", 0.4896, 0.9538, 0.6372], ["O", 0.1234, 0.3312, 0.7502], ["O", 0.575, 0.3325, 0.5334], ["O", 0.5364, 0.5406, 0.9475], ["O", 0.7462, 0.5364, 0.6928], ["O", 0.3419, 0.9864, 0.9767], ["O", 0.8883, 0.6597, 0.8644], ["O", 0.1763, 0.2129, 0.5384], ["Al", 0.3285, 0.7743, 0.8319], ["O", 0.9668, 0.8948, 0.7765], ["O", 0.423, 0.9188, 0.7082], ["O", 0.9747, 0.9477, 0.4619], ["Al", 0.8534, 0.8985, 0.7341], ["Al", 0.1451, 0.0242, 0.6344], ["O", 0.1709, 0.9136, 0.543], ["Ca", 0.8985, 0.424, 0.74], ["Al", 0.0998, 0.7456, 0.7817], ["Al", 0.9937, 0.9196, 0.557], ["O", 0.8131, 0.6198, 0.4677], ["O", 0.74, 0.8886, 0.4673], ["Al", 0.0352, 0.9735, 0.824], ["O", 0.3859, 0.7514, 0.9546], ["O", 0.9027, 0.9599, 0.8642], ["Al", 0.0094, 0.2117, 0.5617], ["O", 0.1195, 0.1259, 0.8161], ["O", 0.4935, 0.5427, 0.7347], ["Ca", 0.2589, 0.542, 0.7325], ["O", 0.7537, 0.746, 0.9782], ["O", 0.5474, 0.0602, 0.7719], ["O", 0.4689, 0.7612, 0.791], ["O", 0.7504, 0.2532, 0.439], ["Al", 0.4862, 0.4584, 0.568], ["O", 0.1491, 0.5553, 0.9773], ["O", 0.1604, 0.079, 0.6916], ["Al", 0.5313, 0.1915, 0.5683], ["Al", 0.8995, 0.7872, 0.4797], ["Ca", 0.167, 0.4544, 0.5942], ["Al", 0.5272, 0.8891, 0.7536], ["Al", 0.0265, 0.7698, 0.6475], ["O", 0.3886, 0.9333, 0.8547], ["Al", 0.7624, 0.0455, 0.8386], ["O", 0.344, 0.516, 0.5375], ["O", 0.3032, 0.0467, 0.6088], ["O", 0.6414, 0.091, 0.5984], ["Ca", 0.8529, 0.4619, 0.63], ["O", 0.8515, 0.4463, 0.9773], ["O", 0.2474, 0.373, 0.6708], ["Al", 0.7902, 0.8003, 0.8699], ["O", 0.4864, 0.4545, 0.8188], ["O", 0.2345, 0.3509, 0.839], ["O", 0.623, 0.7977, 0.9009], ["O", 0.5545, 0.3257, 0.6713], ["Al", 0.5564, 0.9375, 0.8687], ["O", 0.6201, 0.1103, 0.8672], ["O", 0.6077, 0.5313, 0.4391], ["Al", 0.5501, 0.5928, 0.7863], ["O", 0.7223, 0.5611, 0.7983], ["O", 0.8079, 0.1478, 0.798], ["Ca", 0.3585, 0.1462, 0.8256]]}, "definitions": "The barrier for holes is the channel's valence edge less the insulator's, and that for electrons is the insulator's conduction edge less the channel's. By our own rule, the glass's valence edge passes over one filled level for every 20 anions, which in oxides usually puts it 0.2 to 0.7 eV under the highest, and with nitrogen can put it further. Its conduction edge passes over up to as many empty levels that are spread over fewer than ten atoms.", "run_times": ["r²SCAN and HSE06 on the channel's crystal in our DFT code (8 atoms): 9 s on 16 vCPUs (AMD EPYC).", "melt, quench and vibrations of the glass with PET-MAD, 6 runs (120 atoms): 1,281 to 2,503 s each on 4 vCPUs (AMD EPYC, Intel Xeon).", "r²SCAN relaxation of the glass in our DFT code, 6 runs (120 atoms): 113 to 518 s each on 16 vCPUs (AMD EPYC, Intel Xeon).", "levels of the glass in our DFT code, once with HSE06 and twice with dielectric-dependent PBE0, 6 runs (120 atoms): 210 to 281 s each on 16 vCPUs (AMD EPYC).", "melt and quench of the insulator on the channel with PET-MAD, 10 runs (244 atoms): 1,217 to 2,114 s each on 16 vCPUs (AMD EPYC).", "r²SCAN relaxation of the stack in our DFT code, 10 runs (244 atoms): 68 to 233 s each on 16 vCPUs (AMD EPYC, Intel Xeon)."]}